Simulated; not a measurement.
{"formula": "HfNbSn4", "space_group": "I4/mcm", "property": "relaxed structure and formation energy", "method": {"name": "r²SCAN", "program": "dft", "known_error": "On alloys and other crystals with few anions or none in our tests, it missed measured formation enthalpies by 0.05 eV per atom and volumes by 1.5% on average. Its competing phases and elements may have used any of our builds. Put on one zero, their energies agreed within 0.13 meV per atom in nine of ten, but about one magnetic run in fifty ended in another state."}, "notes": ["A learned potential took the relaxation's first steps, and DFT finished it. No distortion of lower symmetry was looked for, except any that an order of spins or orbitals brings, so the crystal may be unstable against one.", "The values with spin–orbit coupling rest on a further run, with no atom moved. All the others leave it out.", "The hull is built from a list of measured and predicted phases of these elements, in the same method. Most of those were relaxed by a learned potential and then loosely by DFT, which in a few left the potential's cell as it was.", "In our tests the cohesive energies of 22 transition metals missed by 0.4 eV per atom on average, and a compound carries its elements' errors in proportion.", "The states at the Fermi level are averaged over about 0.1 eV.", "The formation energy is relative to hcp Hf, bcc Nb and grey Sn.", "Our list of phases has no other structure of this formula, so none was compared.", "r²SCAN puts grey tin, the reference for Sn, about 0.1 eV per atom too far below white tin, the metal (against the real difference in Mehl et al., arXiv:2010.07168). So a metal's formation energy can be about 0.1 eV too high for each Sn atom, as our fit to measured intermetallics also finds, with a wide scatter. That changes its energy above the hull only where elemental Sn is a competing phase."], "structure": {"cell": {"a": 7.021, "c": 11.517}, "sites": [["Hf", "4c", 0, 0, 0], ["Nb", "4a", 0, 0, 0.25], ["Sn", "16l", 0.155, 0.655, 0.1359]], "relaxed_in": "r²SCAN", "before_relaxation": {"source": "a calculated one from the Alexandria database", "space_group": "I4/mcm", "cell": {"a": 7.036, "c": 11.599}, "sites": [["Hf", "4c", 0, 0, 0], ["Nb", "4a", 0, 0, 0.25], ["Sn", "16l", 0.1557, 0.6557, 0.1354]]}}, "values": {"formation_energy_eV_per_atom": -0.136, "energy_above_hull_meV_per_atom": 61, "cohesive_energy_eV_per_atom": 4.44, "band_gap_eV": 0.0, "states_at_fermi_level_per_eV_per_atom": 0.59, "unenhanced_sommerfeld_coefficient_mJ_per_K2_per_mol_of_atoms": 1.38, "density_g_per_cm3": 8.73, "volume_Å3_per_atom": 23.66, "magnetic_order": "none", "formation_energy_with_spin_orbit_eV_per_atom": -0.136, "band_gap_with_spin_orbit_eV": 0.0, "states_at_fermi_level_with_spin_orbit_per_eV_per_atom": 0.59, "dimensions_of_bonding": 3, "is_polar": false, "nearest_neighbours_Å": {"Hf–Nb": 2.88, "Nb–Sn": 2.96}, "neighbours": {"Hf": "2 Nb at 2.88 Å and 8 Sn at 3.08 Å", "Nb": "2 Hf at 2.88 Å and 8 Sn at 2.96 Å", "Sn": "2 Nb at 2.96 Å, 5 Sn at 3.08 to 3.41 Å and 2 Hf at 3.08 Å"}, "lowest_mixture_of_other_formulas": [{"formula": "HfSn2", "space_group": "P6_222", "share_of_atoms": 0.417, "formation_energy_eV_per_atom": -0.264, "structure_is_from": "the Materials Project"}, {"formula": "HfNb6Sn6", "space_group": "P6/mmm", "share_of_atoms": 0.361, "formation_energy_eV_per_atom": -0.242, "structure_is_by_analogy": true}, {"formula": "Sn", "share_of_atoms": 0.222}], "energy_above_that_mixture_meV_per_atom": 61}, "notes_on_the_results": {"notes": ["No lower state came from starting with parallel or opposed spins."]}, "run_times": {"relaxation_and_ground_state": ["The learned potential PET-MAD, first guess at the structure, which DFT may not use (12 atoms): 11 s on 4 vCPUs (AMD EPYC).", "r²SCAN single point, 8 runs (12 atoms): from 15 s (5×5×5 k-mesh, spin-polarised, light settings) to 35 s (7×7×7 k-mesh) on 4 vCPUs, summing to 3.3 min.", "r²SCAN single point, 4 runs (24 atoms, 64 k-points, spin-polarised, light settings): 11 to 23 s each on 16 vCPUs (AMD EPYC), summing to 66 s.", "r²SCAN relaxation (12 atoms, 128 k-points, 6 steps): 14 s on 16 vCPUs (AMD EPYC).", "r²SCAN single point with band energies (12 atoms, 200 k-points, bands at 90 k-points): 31 s on 16 vCPUs (Intel Xeon).", "r²SCAN single point with density of states (12 atoms, 75 k-points, 600-point k-mesh for the density of states): 44 s on 4 vCPUs (Intel Xeon).", "r²SCAN+SOC single point with density of states (12 atoms, 75 k-points, 600-point k-mesh for the density of states): 45 s on 16 vCPUs (Intel Xeon).", "Together these used 58 vCPU-minutes."]}}